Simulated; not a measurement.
{"formula": "Ca8Rh3Au2", "space_group": "Cmmm", "property": "orbital make-up of the electronic states", "method": {"name": "r²SCAN, with Löwdin's projections of the states", "program": "our DFT code", "known_error": "In our tests on 61 crystals, our DFT code and VASP agreed within 0.05 eV on a centre and 1 point on a share nine times in ten, but another choice of orbitals often changes a share by 10 to 60% of itself, and typically moves a centre by 0.1 eV, or by 0.3 for an early metal's d and 0.7 for a metal's p."}, "notes": ["Our DFT code projects the states on free atoms' orbitals, made orthogonal by Löwdin's method, and our own script averages over energy, so counts and shares are approximate.", "A shell's centre is the mean energy of the middle 80% of its filled states, over all its element's atoms, and its marks are the means around their 10% and 90% points. Its count includes its share of the bonds, so a formally empty shell has one too.", "Energies are from the Fermi level, and states are counted down to −12 eV. A shell may have gaps between its marks, so its centre is a mean and needn't be a level. Weight in a distant band can pull a mark far out, and the centre too.", "Densities of states are of both spins, and are converged to about 5%, except beside narrow peaks and in dips. Those at the Fermi level are averaged over about 0.1 eV, so beside a steep edge they take in its tail.", "The empty d shell of Ca is projected on for the shares, and not for the counts.", "The d shell of Ca is wide enough to take in part of the neighbours' states, so its weight at the Fermi level can be too high.", "These states are calculated without spin–orbit coupling, which would split Au 5d."], "caution": "Some of these results are doubtful; see the notes after them.", "structure": {"cell": {"a": 9.831, "b": 14.145, "c": 4.936}, "sites": [["Ca", "4i", 0, 0.1174, 0], ["Ca", "4i", 0, 0.3826, 0], ["Ca", "8q", 0.2475, 0.3832, 0.5], ["Rh", "2c", 0.5, 0, 0.5], ["Rh", "4g", 0.2538, 0, 0], ["Au", "4j", 0, 0.2502, 0.5]], "relaxed_in": "r²SCAN", "starting_structure": "a calculated one from the Alexandria database"}, "values": {"filled_shells": {"Rh 4d": {"electrons_per_atom": 9.1, "centre_eV": -1.59, "lower_mark_eV": -2.2, "upper_mark_eV": -1.0}, "Au 5d": {"electrons_per_atom": 9.9, "centre_eV": -4.89, "lower_mark_eV": -5.0, "upper_mark_eV": -4.8}}, "states_at_the_fermi_level_per_eV_per_atom": 0.31, "mean_states_per_eV_per_atom_in_ranges_from_the_fermi_level": {"−1.5 to 0 eV": 0.89, "−0.3 to 0 eV": 0.4, "0 to 0.3 eV": 0.37, "0 to 1.5 eV": 0.63}, "shares_at_the_fermi_level_percent": {"Ca 3d": 45, "Rh 4d": 14, "the rest": 40}, "states_at_the_fermi_level_per_eV_per_atom_of_its_element": {"Ca 3d": 0.23, "Rh 4d": 0.19, "Au 5d": 0.01}}, "ground_state": {"method": "r²SCAN", "program": "our DFT code", "energy_above_hull_meV_per_atom": 57, "magnetic_order": "none"}, "notes_on_the_results": {"notes": ["Within 1.5 eV of the Fermi level the density of states, per eV and atom and averaged over about 0.1 eV, is highest (2.38) at the lower end of that range. Within 1.5 eV of the Fermi level it is lowest (0.31) at the Fermi level.", "The rest of the states lies in shells that aren't named, such as most elements' outer s, or in no orbital, as between the atoms. At the Fermi level it is so large that the named shells are a poor description. Most metals' empty p shells aren't projected on, so their neighbours' counts and shares take in part of that weight."]}, "run_times": {"this_property": ["Our DFT code, r²SCAN single point with density of states, 2 runs (13 atoms, 175 k-points, 832-point k-mesh for the density of states): 30 to 35 s each on 16 vCPUs (AMD EPYC).", "Of these, the runs added for the analysis of the shells (methods run: r²SCAN) used 9.3 vCPU-minutes.", "Of these, the runs added for the analysis of the Fermi level (methods run: r²SCAN) used 8.0 vCPU-minutes.", "A calculation may also rest on runs that weren't added for it."]}}